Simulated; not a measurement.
{"series": "recombinative desorption, as the reaction changes (crystal: AlN; face: (10-10); cover of the other sites: none; site: two bonded surface atoms)", "what_changes": "the reaction", "about": "These values are gathered from the members' own records, and the series may have further members that aren't given here. A pair of members is compared in the methods that have both. The methods disagree on it if two put it in opposite orders, each by more than any stated margin, and it's otherwise too close to tell if one is within that margin. Signs are counted likewise. A percentage is null where the mean size is within the margin. Agreement between methods doesn't show that they're right.", "quantities": [{"quantity": "the barrier from the lowest earlier minimum on the surface to the saddle, in eV", "methods_and_checks": ["Plane-wave PAW DFT on slabs in the DFT code, with no zero-point terms. A learned potential proposed the structures, r²SCAN+rVV10 converged them, and any other method is a single point on those. This sort of step missed our check against measurements. Against 6 measured barriers to the desorption of H₂ from Si, Ge and diamond, and of HCl and HBr from Ge, with zero-point terms added and the lowest of our mechanisms for each, r²SCAN+rVV10 was off by 0.33 eV on average (15% of their mean size), and too high in 4. On the same structures the error was 0.34 eV (15%) in HSE06-D3(BJ), 0.43 eV (19%) in rev-vdW-DF2, 0.49 eV (21%) in RPBE. Of 8 differences over 0.3 eV between those cases, r²SCAN+rVV10 had the right sign in 8, and was off by 0.63 eV (39%) on average. Most of the references rest on desorption peaks with an assumed prefactor, and are uncertain by about 15%. The largest misses, on diamond, are each for one mechanism. RPBE has no dispersion term, so can put a state that dispersion binds, as it does a large adsorbed molecule, far too high. The methods' agreement is therefore also counted without it."], "members": [{"member": "Cl* + H* → HCl(g), at two bonded surface atoms (Al–Cl and N–H)", "note": "The path rises with no saddle."}, {"member": "C₂H₅* + H* → C₂H₆(g), at two bonded surface atoms (Al–C₂H₅ and N–H)", "r²SCAN+rVV10": 1.85, "HSE06-D3(BJ)": 1.93, "rev-vdW-DF2": 1.79, "RPBE": 1.78, "ωB97M-V": 2.07}, {"member": "H* + H* → H₂(g), at two bonded surface atoms (Al–H and N–H)", "r²SCAN+rVV10": 1.86, "HSE06-D3(BJ)": 1.94, "rev-vdW-DF2": 1.8, "RPBE": 1.82, "ωB97M-V": 2.07}], "agreement": {"margin": 0.03, "all methods but RPBE": {"on_each_member's_sign": {"agree": 2, "disagree": 0}, "on_each_pair's_order": {"agree": 0, "disagree": 0, "too_close_to_tell": 1}}, "all methods": {"on_each_member's_sign": {"agree": 2, "disagree": 0}, "on_each_pair's_order": {"agree": 0, "disagree": 0, "too_close_to_tell": 1}}, "HSE06-D3(BJ) against r²SCAN+rVV10": {"on_each_member's_sign": {"agree": 2, "disagree": 0}, "on_each_pair's_order": {"agree": 0, "disagree": 0, "too_close_to_tell": 1}, "mean_difference": 0.08, "mean_absolute_difference_as_percent_of_the_mean_size": 4.3, "mean_absolute_difference_in_changes_between_members_as_percent_of_their_mean_size": null}, "rev-vdW-DF2 against r²SCAN+rVV10": {"on_each_member's_sign": {"agree": 2, "disagree": 0}, "on_each_pair's_order": {"agree": 0, "disagree": 0, "too_close_to_tell": 1}, "mean_difference": -0.06, "mean_absolute_difference_as_percent_of_the_mean_size": 3.2, "mean_absolute_difference_in_changes_between_members_as_percent_of_their_mean_size": null}, "ωB97M-V against r²SCAN+rVV10": {"on_each_member's_sign": {"agree": 2, "disagree": 0}, "on_each_pair's_order": {"agree": 0, "disagree": 0, "too_close_to_tell": 1}, "mean_difference": 0.215, "mean_absolute_difference_as_percent_of_the_mean_size": 11.6, "mean_absolute_difference_in_changes_between_members_as_percent_of_their_mean_size": null}, "RPBE against r²SCAN+rVV10": {"on_each_member's_sign": {"agree": 2, "disagree": 0}, "on_each_pair's_order": {"agree": 0, "disagree": 0, "too_close_to_tell": 1}, "mean_difference": -0.055, "mean_absolute_difference_as_percent_of_the_mean_size": 3.0, "mean_absolute_difference_in_changes_between_members_as_percent_of_their_mean_size": null}}}, {"quantity": "the largest rise on the whole way from the reactants to the products, any desorption included, in eV", "methods_and_checks": ["Plane-wave PAW DFT on slabs in the DFT code, with no zero-point terms. A learned potential proposed the structures, r²SCAN+rVV10 converged them, and any other method is a single point on those. This sort of step missed our check against measurements. Against 6 measured barriers to the desorption of H₂ from Si, Ge and diamond, and of HCl and HBr from Ge, with zero-point terms added and the lowest of our mechanisms for each, r²SCAN+rVV10 was off by 0.33 eV on average (15% of their mean size), and too high in 4. On the same structures the error was 0.34 eV (15%) in HSE06-D3(BJ), 0.43 eV (19%) in rev-vdW-DF2, 0.49 eV (21%) in RPBE. Of 8 differences over 0.3 eV between those cases, r²SCAN+rVV10 had the right sign in 8, and was off by 0.63 eV (39%) on average. Most of the references rest on desorption peaks with an assumed prefactor, and are uncertain by about 15%. The largest misses, on diamond, are each for one mechanism. RPBE has no dispersion term, so can put a state that dispersion binds, as it does a large adsorbed molecule, far too high. The methods' agreement is therefore also counted without it."], "members": [{"member": "Cl* + H* → HCl(g), at two bonded surface atoms (Al–Cl and N–H)", "note": "No saddle was found.", "r²SCAN+rVV10": 3.51, "HSE06-D3(BJ)": 3.59, "rev-vdW-DF2": 3.25, "RPBE": 2.89, "ωB97M-V": 3.51}, {"member": "C₂H₅* + H* → C₂H₆(g), at two bonded surface atoms (Al–C₂H₅ and N–H)", "r²SCAN+rVV10": 1.85, "HSE06-D3(BJ)": 1.93, "rev-vdW-DF2": 1.79, "RPBE": 1.78, "ωB97M-V": 2.07}, {"member": "H* + H* → H₂(g), at two bonded surface atoms (Al–H and N–H)", "r²SCAN+rVV10": 1.86, "HSE06-D3(BJ)": 1.94, "rev-vdW-DF2": 1.8, "RPBE": 1.82, "ωB97M-V": 2.07}], "agreement": {"margin": 0.03, "all methods but RPBE": {"on_each_member's_sign": {"agree": 3, "disagree": 0}, "on_each_pair's_order": {"agree": 2, "disagree": 0, "too_close_to_tell": 1}}, "all methods": {"on_each_member's_sign": {"agree": 3, "disagree": 0}, "on_each_pair's_order": {"agree": 2, "disagree": 0, "too_close_to_tell": 1}}, "HSE06-D3(BJ) against r²SCAN+rVV10": {"on_each_member's_sign": {"agree": 3, "disagree": 0}, "on_each_pair's_order": {"agree": 2, "disagree": 0, "too_close_to_tell": 1}, "mean_difference": 0.08, "mean_absolute_difference_as_percent_of_the_mean_size": 3.3, "mean_absolute_difference_in_changes_between_members_as_percent_of_their_mean_size": 0.0}, "rev-vdW-DF2 against r²SCAN+rVV10": {"on_each_member's_sign": {"agree": 3, "disagree": 0}, "on_each_pair's_order": {"agree": 2, "disagree": 0, "too_close_to_tell": 1}, "mean_difference": -0.127, "mean_absolute_difference_as_percent_of_the_mean_size": 5.3, "mean_absolute_difference_in_changes_between_members_as_percent_of_their_mean_size": 12.0}, "ωB97M-V against r²SCAN+rVV10": {"on_each_member's_sign": {"agree": 3, "disagree": 0}, "on_each_pair's_order": {"agree": 2, "disagree": 0, "too_close_to_tell": 1}, "mean_difference": 0.143, "mean_absolute_difference_as_percent_of_the_mean_size": 6.0, "mean_absolute_difference_in_changes_between_members_as_percent_of_their_mean_size": 13.3}, "RPBE against r²SCAN+rVV10": {"on_each_member's_sign": {"agree": 3, "disagree": 0}, "on_each_pair's_order": {"agree": 2, "disagree": 0, "too_close_to_tell": 1}, "mean_difference": -0.243, "mean_absolute_difference_as_percent_of_the_mean_size": 10.1, "mean_absolute_difference_in_changes_between_members_as_percent_of_their_mean_size": 34.9}}}, {"quantity": "the reaction energy, in eV", "methods_and_checks": ["Plane-wave PAW DFT on slabs in the DFT code, with no zero-point terms. A learned potential proposed the structures, r²SCAN+rVV10 converged them, and any other method is a single point on those. This sort of step missed our check against measurements. Against 6 measured barriers to the desorption of H₂ from Si, Ge and diamond, and of HCl and HBr from Ge, with zero-point terms added and the lowest of our mechanisms for each, r²SCAN+rVV10 was off by 0.33 eV on average (15% of their mean size), and too high in 4. On the same structures the error was 0.34 eV (15%) in HSE06-D3(BJ), 0.43 eV (19%) in rev-vdW-DF2, 0.49 eV (21%) in RPBE. Of 8 differences over 0.3 eV between those cases, r²SCAN+rVV10 had the right sign in 8, and was off by 0.63 eV (39%) on average. Most of the references rest on desorption peaks with an assumed prefactor, and are uncertain by about 15%. The largest misses, on diamond, are each for one mechanism. RPBE has no dispersion term, so can put a state that dispersion binds, as it does a large adsorbed molecule, far too high. The methods' agreement is therefore also counted without it."], "members": [{"member": "Cl* + H* → HCl(g), at two bonded surface atoms (Al–Cl and N–H)", "r²SCAN+rVV10": 3.51, "HSE06-D3(BJ)": 3.59, "rev-vdW-DF2": 3.25, "RPBE": 2.89, "ωB97M-V": 3.51}, {"member": "C₂H₅* + H* → C₂H₆(g), at two bonded surface atoms (Al–C₂H₅ and N–H)", "r²SCAN+rVV10": 1.61, "HSE06-D3(BJ)": 1.75, "rev-vdW-DF2": 1.45, "RPBE": 0.84, "ωB97M-V": 1.68}, {"member": "H* + H* → H₂(g), at two bonded surface atoms (Al–H and N–H)", "r²SCAN+rVV10": 1.71, "HSE06-D3(BJ)": 1.82, "rev-vdW-DF2": 1.56, "RPBE": 1.41, "ωB97M-V": 1.76}], "agreement": {"margin": 0.03, "all methods but RPBE": {"on_each_member's_sign": {"agree": 3, "disagree": 0}, "on_each_pair's_order": {"agree": 3, "disagree": 0}}, "all methods": {"on_each_member's_sign": {"agree": 3, "disagree": 0}, "on_each_pair's_order": {"agree": 3, "disagree": 0}}, "HSE06-D3(BJ) against r²SCAN+rVV10": {"on_each_member's_sign": {"agree": 3, "disagree": 0}, "on_each_pair's_order": {"agree": 3, "disagree": 0}, "mean_difference": 0.11, "mean_absolute_difference_as_percent_of_the_mean_size": 4.8, "mean_absolute_difference_in_changes_between_members_as_percent_of_their_mean_size": 3.2}, "rev-vdW-DF2 against r²SCAN+rVV10": {"on_each_member's_sign": {"agree": 3, "disagree": 0}, "on_each_pair's_order": {"agree": 3, "disagree": 0}, "mean_difference": -0.19, "mean_absolute_difference_as_percent_of_the_mean_size": 8.3, "mean_absolute_difference_in_changes_between_members_as_percent_of_their_mean_size": 5.8}, "ωB97M-V against r²SCAN+rVV10": {"on_each_member's_sign": {"agree": 3, "disagree": 0}, "on_each_pair's_order": {"agree": 3, "disagree": 0}, "mean_difference": 0.04, "mean_absolute_difference_as_percent_of_the_mean_size": 1.8, "mean_absolute_difference_in_changes_between_members_as_percent_of_their_mean_size": 3.7}, "RPBE against r²SCAN+rVV10": {"on_each_member's_sign": {"agree": 3, "disagree": 0}, "on_each_pair's_order": {"agree": 3, "disagree": 0}, "mean_difference": -0.563, "mean_absolute_difference_as_percent_of_the_mean_size": 24.7, "mean_absolute_difference_in_changes_between_members_as_percent_of_their_mean_size": 24.7}}}]}